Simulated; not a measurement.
{"formula": "CuCrO2", "space_group": "R-3m", "property": "the optical frequencies, with the atoms that move in each", "method": {"name": "lattice dynamics at Γ, starting from the crystal as relaxed in HSEsol", "program": "our DFT code", "run_in": "HSEsol", "as_run": ["Our DFT code calculated the vibrations at Γ by perturbation theory in HSEsol, for the relaxed crystal, in its magnetic order and averaged over that order's domains. The force constants come from a coarser k-mesh than usual, on which soft polar vibrations come out too soft."], "in_general": "The harmonic frequencies at the zone centre of the primitive cell are calculated in the ground state's own method and magnetic order, for a metal or an insulator. They leave out the longitudinal shift, anharmonicity and the rest of the zone, so they can't show that a crystal is stable. Against 15 or more crystals' measurements, r²SCAN's and HSE06's highest frequency was typically 2 or 3% off, more if soft. Our DFT code gives the force constants, or VASP the forces on displaced atoms, from which our own scripts take them. The scripts impose the crystal's symmetry and the acoustic sum rule, and find the modes."}, "notes": ["Our DFT code calculated the vibrations at Γ by perturbation theory in HSEsol, for the relaxed crystal, in its magnetic order and averaged over that order's domains. The force constants come from a coarser k-mesh than usual, on which soft polar vibrations come out too soft."], "structure": {"cell": {"a": 2.945, "c": 16.924}, "sites": [["Cu", "3a", 0, 0, 0], ["Cr", "3b", 0, 0, 0.5], ["O", "6c", 0, 0, 0.1079]], "relaxed_in": "HSEsol", "starting_structure": "a measured one from the Crystallography Open Database"}, "values": {"lowest_optical_vibration_at_Γ_in_cm⁻¹": 144, "highest_vibration_at_Γ_without_the_longitudinal_shift_in_cm⁻¹": 734}, "notes_on_the_results": {"notes": ["Optical vibrations at Γ in cm⁻¹, each with the element that has the largest share of its kinetic energy: 144 (×2, 57% Cu), 391 (52% Cr), 474 (×2, 100% O), 520 (×2, 67% O), 718 (78% O), 734 (100% O). In a polar crystal these are the transverse frequencies.", "Each element's frequency in cm⁻¹, if one of its atoms moved in every primitive cell, all in step, with the other atoms held, as a root mean square over sites and directions: Cu 221, Cr 334 and O 541. That leaves out the forces between an atom and its own copies, the nearest 2.9 Å away, so an atom that moved alone could be far faster. The root mean square of all the frequencies at Γ, with the three acoustic ones as zero, is 432 cm⁻¹."]}, "run_times": {"this_calculation": ["Our DFT code, HSEsol DFPT Γ-point phonons with their ground state (16 atoms, 24 k-points, spin-polarised): 35 min on 16 vCPUs (AMD EPYC)."]}}